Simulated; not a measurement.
{"formula": "Ca2YPt4Ga3", "space_group": "P-4m2", "property": "orbital make-up of the electronic states", "method": {"name": "r²SCAN, with Löwdin's projections of the states", "program": "our DFT code", "known_error": "In our tests on 61 crystals, our DFT code and VASP agreed within 0.05 eV on a centre and 1 point on a share nine times in ten, but another choice of orbitals often changes a share by 10 to 60% of itself, and typically moves a centre by 0.1 eV, or by 0.3 for an early metal's d and 0.7 for a metal's p."}, "notes": ["Our DFT code projects the states on free atoms' orbitals, made orthogonal by Löwdin's method, and our own script averages over energy, so counts and shares are approximate.", "A shell's centre is the mean energy of the middle 80% of its filled states, over all its element's atoms, and its marks are the means around their 10% and 90% points. Its count includes its share of the bonds, so a formally empty shell has one too.", "Energies are from the Fermi level, and states are counted down to −12 eV, or −17 for Y 4d, Ga 4s and Ga 4p. A shell may have gaps between its marks, so its centre is a mean and needn't be a level. Weight in a distant band can pull a mark far out, and the centre too.", "Densities of states are of both spins, and are converged to about 5%, except beside narrow peaks and in dips. Those at the Fermi level are averaged over about 0.1 eV, so beside a steep edge they take in its tail.", "The rest of the states lies in shells that aren't named, such as most elements' outer s, or in no orbital, as between the atoms. Most metals' empty p shells aren't projected on, so their neighbours' counts and shares take in part of that weight.", "The empty d shell of Ca is projected on for the shares, and not for the counts.", "The d shells of Ca and Y are wide enough to take in part of the neighbours' states, so their weight in the filled states and at the Fermi level can be too high.", "These states are calculated without spin–orbit coupling, which would split Pt 5d."], "values": {"filled_shells": {"Y 4d": {"electrons_per_atom": 2.2, "centre_eV": -2.96, "lower_mark_eV": -6.0, "upper_mark_eV": -0.4}, "Pt 5d": {"electrons_per_atom": 9.1, "centre_eV": -3.63, "lower_mark_eV": -5.2, "upper_mark_eV": -2.4}, "Ga 4s": {"electrons_per_atom": 1.3, "centre_eV": -6.88, "lower_mark_eV": -8.8, "upper_mark_eV": -1.8}, "Ga 4p": {"electrons_per_atom": 2.4, "centre_eV": -3.25, "lower_mark_eV": -5.8, "upper_mark_eV": -0.5}}, "states_at_the_fermi_level_per_eV_per_atom": 0.47, "mean_states_per_eV_per_atom_in_ranges_from_the_fermi_level": {"−1.5 to 0 eV": 0.35, "−0.3 to 0 eV": 0.41, "0 to 0.3 eV": 0.55, "0 to 1.5 eV": 0.53}, "shares_at_the_fermi_level_percent": {"Ga 4p": 31, "Pt 5d": 21, "Ca 3d": 15, "Y 4d": 15, "Ga 4s": 3, "the rest": 15}, "states_at_the_fermi_level_per_eV_per_atom_of_its_element": {"Ca 3d": 0.35, "Y 4d": 0.7, "Pt 5d": 0.25, "Ga 4s": 0.047, "Ga 4p": 0.48}}, "structure": {"cell": {"a": 4.212, "c": 11.329}, "sites": [["Ca", "2g", 0, 0.5, 0.2722], ["Y", "1a", 0, 0, 0], ["Pt", "1c", 0.5, 0.5, 0.5], ["Pt", "1d", 0, 0, 0.5], ["Pt", "2g", 0, 0.5, 0.8427], ["Ga", "1b", 0.5, 0.5, 0], ["Ga", "2g", 0, 0.5, 0.6244]], "relaxed_in": "r²SCAN", "starting_structure": "a calculated one from the Alexandria database"}, "ground_state": {"method": "r²SCAN", "program": "our DFT code", "energy_above_hull_meV_per_atom": 91, "magnetic_order": "none"}, "notes_on_the_results": {"notes": ["Within 1.5 eV of the Fermi level the density of states, per eV and atom and averaged over about 0.1 eV, is highest (0.60) at +0.25 eV. Within 1.5 eV of the Fermi level it is lowest (0.22) at −1.40 eV."]}, "run_times": {"this_property": ["Our DFT code, r²SCAN single point with density of states, 2 runs (10 atoms, 324 k-points, 1,536-point k-mesh for the density of states): 63 to 71 s each on 16 vCPUs (Intel Xeon).", "Of these, the runs added for the analysis of the shells (methods run: r²SCAN) used 17 vCPU-minutes.", "Of these, the runs added for the analysis of the Fermi level (methods run: r²SCAN) used 19 vCPU-minutes.", "A calculation may also rest on runs that weren't added for it."]}}